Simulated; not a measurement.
{"formula": "Hf6MoPt", "space_group": "I4/mmm", "property": "Bader charges", "method": {"name": "r²SCAN, with Bader's analysis of the density", "program": "our DFT code", "known_error": "In our tests on over 100 crystals, our DFT code's and VASP's mean charges of an element differed by 0.01 e in the median, and by about 0.3 e at most, in perchlorates, where our DFT code's match a calculation with all the electrons."}, "notes": ["Sites are numbered by element in the order of the structure's list, and are given only where an element's atoms differ by 0.05 e or more.", "A Bader charge is not an oxidation state: in a salt it's usually smaller, and in an alloy it also counts how the atoms share the space.", "Our own script averages the atoms' charges, and gives any maximum of the density on a bond between two like atoms of a non-metal or metalloid to those atoms.", "Electrons between the atoms, as in an electride, count as an atom's unless the density has a maximum there.", "The values leave out spin–orbit coupling."], "structure": {"cell": {"a": 4.644, "c": 14.873}, "sites": [["Hf", "4e", 0, 0, 0.2449], ["Hf", "8g", 0, 0.5, 0.1106], ["Mo", "2a", 0, 0, 0], ["Pt", "2b", 0, 0, 0.5]], "relaxed_in": "r²SCAN", "starting_structure": "a calculated one from the Alexandria database"}, "values": {"mean_charges_e": {"Hf": 0.54, "Mo": -1.03, "Pt": -2.2}, "charges_of_unlike_sites_e": {"Hf1": -0.08, "Hf2": 0.85}, "mean_basin_volumes_Å3": {"Hf": 19.0, "Mo": 21.3, "Pt": 25.3}}, "ground_state": {"method": "r²SCAN", "program": "our DFT code", "energy_above_hull_meV_per_atom": 83, "magnetic_order": "none"}, "run_times": {"this_property": ["Our DFT code, r²SCAN single point with Bader charges (8 atoms, 576 k-points): 81 s on 4 vCPUs (Intel Xeon)."]}}